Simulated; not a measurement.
{"formula": "TiNiRuIr", "space_group": "Pmmm", "property": "orbital make-up of the electronic states", "method": {"name": "r²SCAN, with Löwdin's projections of the states", "program": "our DFT code", "known_error": "In our tests on 61 crystals, our DFT code and VASP agreed within 0.05 eV on a centre and 1 point on a share nine times in ten, but another choice of orbitals often changes a share by 10 to 60% of itself, and typically moves a centre by 0.1 eV, or by 0.3 for an early metal's d and 0.7 for a metal's p."}, "notes": ["Our DFT code projects the states on free atoms' orbitals, made orthogonal by Löwdin's method, and our own script averages over energy, so counts and shares are approximate.", "A shell's centre is the mean energy of the middle 80% of its filled states, over all its element's atoms, and its marks are the means around their 10% and 90% points. Its count includes its share of the bonds, so a formally empty shell has one too.", "Energies are from the Fermi level, and states are counted down to −12 eV, or −17 for Ti 3d. A shell may have gaps between its marks, so its centre is a mean and needn't be a level. Weight in a distant band can pull a mark far out, and the centre too.", "Densities of states are of both spins, and are converged to about 5%, except beside narrow peaks and in dips. Those at the Fermi level are averaged over about 0.1 eV, so beside a steep edge they take in its tail.", "The rest of the states lies in shells that aren't named, such as most elements' outer s, or in no orbital, as between the atoms. Most metals' empty p shells aren't projected on, so their neighbours' counts and shares take in part of that weight.", "These states are calculated without spin–orbit coupling, which would split Ir 5d."], "structure": {"cell": {"a": 3.636, "b": 3.789, "c": 3.847}, "sites": [["Ti", "1a", 0, 0, 0], ["Ni", "1g", 0, 0.5, 0.5], ["Ru", "1f", 0.5, 0.5, 0], ["Ir", "1d", 0.5, 0, 0.5]], "relaxed_in": "r²SCAN", "starting_structure": "a calculated one from the Alexandria database"}, "values": {"filled_shells": {"Ti 3d": {"electrons_per_atom": 2.9, "centre_eV": -2.53, "lower_mark_eV": -5.1, "upper_mark_eV": -0.5}, "Ni 3d": {"electrons_per_atom": 8.7, "centre_eV": -2.07, "lower_mark_eV": -4.1, "upper_mark_eV": -0.9}, "Ru 4d": {"electrons_per_atom": 7.3, "centre_eV": -2.69, "lower_mark_eV": -5.1, "upper_mark_eV": -0.6}, "Ir 5d": {"electrons_per_atom": 7.9, "centre_eV": -3.38, "lower_mark_eV": -5.2, "upper_mark_eV": -0.9}}, "states_at_the_fermi_level_per_eV_per_atom": 0.79, "mean_states_per_eV_per_atom_in_ranges_from_the_fermi_level": {"−1.5 to 0 eV": 1.29, "−0.3 to 0 eV": 0.91, "0 to 0.3 eV": 0.64, "0 to 1.5 eV": 0.53}, "shares_at_the_fermi_level_percent": {"Ru 4d": 36, "Ir 5d": 17, "Ti 3d": 16, "Ni 3d": 15, "the rest": 16}, "states_at_the_fermi_level_per_eV_per_atom_of_its_element": {"Ti 3d": 0.51, "Ni 3d": 0.47, "Ru 4d": 1.13, "Ir 5d": 0.55}}, "ground_state": {"method": "r²SCAN", "program": "our DFT code", "energy_above_hull_meV_per_atom": 56, "magnetic_order": "none"}, "notes_on_the_results": {"notes": ["Within 1.5 eV of the Fermi level the density of states, per eV and atom and averaged over about 0.1 eV, is highest (1.87) at −1.20 eV. Within 1.5 eV of the Fermi level it is lowest (0.17) at +1.15 eV."]}, "run_times": {"this_property": ["Our DFT code, r²SCAN single point with density of states (4 atoms, 810 k-points, 5,202-point k-mesh for the density of states): 32 s on 4 vCPUs (AMD EPYC)."]}}